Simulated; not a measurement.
{"formula": "RbPaF6", "space_group": "Cmme", "property": "orbital make-up of the electronic states", "method": {"name": "r²SCAN+rVV10, with Löwdin's projections of the states", "program": "our DFT code", "known_error": "In our tests on 61 crystals, our DFT code and VASP agreed within 0.05 eV on a centre and 1 point on a share nine times in ten, but another choice of orbitals often changes a share by 10 to 60% of itself, and typically moves a centre by 0.1 eV, or by 0.3 for an early metal's d and 0.7 for a metal's p."}, "notes": ["Our DFT code projects the states on free atoms' orbitals, made orthogonal by Löwdin's method, and our own script averages over energy, so counts and shares are approximate.", "A shell's centre is the mean energy of the middle 80% of its filled states, over all its element's atoms, and its marks are the means around their 10% and 90% points. Its count includes its share of the bonds, so a formally empty shell has one too.", "What a shell has below the lowest energy that is counted, as in the 2s bands of N, O and F, is left out, so its count can be short.", "Energies are from the valence-band top, and states are counted down to −12 eV, or −17 for Rb 4p. A shell may have gaps between its marks, so its centre is a mean and needn't be a level. Weight in a distant band can pull a mark far out, and the centre too.", "In reality the 5f states of Pa are much changed by spin–orbit coupling and by correlation, which are left out, so their figures are only a rough guide.", "The shares of the highest filled and the lowest empty state are means over any states that are degenerate with them. Those within 0.3 eV can differ, since a flatter band nearby can outweigh that state.", "The rest of the states lies in shells that aren't named, such as most elements' outer s, or in no orbital, as between the atoms. Most metals' empty p shells aren't projected on, so their neighbours' counts and shares take in part of that weight.", "The d shell of Pa is wide enough to take in part of the neighbours' states, so its weight in the filled states can be too high.", "These states are calculated without spin–orbit coupling, which would split Rb 4p.", "The remaining notes are on the crystal's structure and ground state.", "Few compounds of Pa have been made, so a missing competing phase is likelier than usual.", "Where empty 5f levels set the gap, that in r²SCAN+rVV10 can be far narrower than a hybrid functional's, and we haven't tested it against measurement.", "With spin–orbit coupling a gap in r²SCAN+rVV10 is usually too narrow, so it needn't be nearer the real one than the gap without."], "values": {"filled_shells": {"Rb 4p": {"electrons_per_atom": 6.0, "centre_eV": -6.82, "lower_mark_eV": -7.0, "upper_mark_eV": -6.5}, "Pa 6d": {"electrons_per_atom": 1.3, "centre_eV": -2.7, "lower_mark_eV": -3.5, "upper_mark_eV": -1.6}, "Pa 5f": {"electrons_per_atom": 1.3, "centre_eV": -1.45, "lower_mark_eV": -2.5, "upper_mark_eV": -0.4}, "F 2p": {"electrons_per_atom": 5.4, "centre_eV": -1.39, "lower_mark_eV": -2.8, "upper_mark_eV": -0.3}}, "shares_within_0.3_eV_of_the_valence_band_top_percent": {"F 2p": 94, "Pa 5f": 2, "the rest": 4}, "shares_within_0.3_eV_of_the_conduction_band_bottom_percent": {"Pa 5f": 96, "F 2p": 3, "the rest": 2}, "shares_of_the_highest_filled_state_percent": {"F 2p": 98, "the rest": 2}, "shares_of_the_lowest_empty_state_percent": {"Pa 5f": 96, "F 2p": 2, "the rest": 2}}, "structure": {"cell": {"a": 7.912, "b": 10.804, "c": 6.902}, "sites": [["Rb", "4g", 0, 0.25, 0.4826], ["Pa", "4e", 0.25, 0.25, 0], ["F", "8m", 0, 0.1406, 0.0379], ["F", "16o", 0.2239, 0.1341, 0.7552]], "relaxed_in": "r²SCAN+rVV10", "starting_structure": "a calculated one from the Materials Project"}, "ground_state": {"method": "r²SCAN+rVV10", "program": "our DFT code", "energy_above_hull_meV_per_atom": 123, "magnetic_order": "none"}, "notes_on_the_results": {"notes": ["The highest energy at which Rb 4p holds most of the states is −6.58 eV, and the next band begins 3.10 eV above that.", "The remaining notes are on the crystal's structure and ground state.", "The crystal lies 123 meV per atom above another structure of this formula, one from our own calculations in space group Cmme too but with its atoms arranged differently."]}, "run_times": {"this_property": ["Our DFT code, r²SCAN+rVV10 single point with density of states (16 atoms, 4×4×4 k-mesh, 648-point k-mesh for the density of states): 54 s on 16 vCPUs (Intel Xeon)."]}}